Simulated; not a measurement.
{"material": "amorphous In₄₆Zn₃₅Sn₁₉ oxide", "nominal_atomic_percent": {"In": 19.01, "O": 58.68, "Sn": 7.85, "Zn": 14.46}, "how_its_cells_were_made": "The learned potential PET-MAD-S 1.6 cooled 6 melts of about 102 atoms (starting temperature 3100 to 3900 K) at 68 to 85 K/ps, with its pressure corrected to DFT's, to 45% of their starting temperature, and then to 300 K in a few ps. VASP, in r²SCAN+rVV10 without spin, then relaxed each glass's atoms and volume at 0 K. Springs kept the hot anions from pairing. So fast a quench leaves more disorder than a real glass has, and the composition may really crystallise or unmix.", "cell": "Number 1 of 6. One cell's values scatter about the glass's.", "atoms_in_the_cell": {"In": 20, "O": 61, "Sn": 8, "Zn": 15}, "structure": {"method": "A learned potential's quench, last relaxed in r²SCAN+rVV10 by our DFT code.", "cubic_cell_side_angstrom": 10.969, "positions_angstrom": {"In": [[4.91, 6.81, 1.39], [3.18, 2.31, 6.42], [0.14, 0.05, 4.76], [4.78, 10.16, 9.38], [8.5, 3.45, 9.73], [3.35, 2.36, 1.84], [7.16, 9.29, 0.58], [0.14, 2.87, 7.57], [3.28, 7.61, 9.78], [8.77, 8.6, 6.27], [4.98, 2.59, 9.39], [3.77, 8.33, 6.75], [1.12, 10.38, 7.72], [0.55, 6.77, 7.43], [10.15, 8.51, 2.75], [6.6, 6.73, 9.26], [7.66, 5.96, 3.81], [1.8, 4.73, 10.32], [6.01, 1.63, 3.85], [10.01, 9.15, 10.0]], "O": [[1.94, 1.09, 1.02], [1.9, 1.45, 7.92], [8.49, 9.67, 2.15], [5.38, 8.2, 10.26], [10.37, 5.17, 8.24], [6.99, 1.95, 5.91], [2.69, 3.95, 3.05], [9.11, 6.65, 2.52], [2.49, 9.59, 2.84], [10.69, 0.79, 6.69], [4.15, 8.89, 4.78], [9.53, 1.32, 4.11], [5.47, 9.39, 7.49], [4.55, 5.76, 5.65], [5.32, 2.88, 2.05], [4.74, 6.74, 8.04], [8.11, 10.47, 7.1], [9.9, 6.54, 5.88], [9.51, 3.49, 6.25], [1.74, 3.83, 6.29], [9.93, 2.11, 1.13], [5.87, 5.47, 2.86], [3.48, 6.55, 3.05], [0.14, 8.54, 0.71], [10.76, 4.15, 3.7], [4.74, 3.11, 4.85], [7.28, 4.99, 5.66], [8.59, 10.59, 10.52], [2.83, 9.18, 8.42], [3.22, 3.21, 10.72], [8.29, 7.85, 10.38], [5.67, 10.73, 0.31], [0.77, 10.73, 9.95], [6.47, 5.87, 0.3], [3.76, 0.92, 9.72], [0.7, 4.91, 1.1], [3.13, 6.23, 0.36], [1.78, 9.91, 5.71], [9.01, 4.7, 0.25], [4.24, 0.58, 6.03], [6.14, 0.9, 8.5], [5.74, 8.58, 2.1], [6.45, 10.66, 4.64], [7.36, 4.71, 8.47], [0.82, 7.21, 3.3], [9.98, 9.23, 4.75], [7.79, 7.13, 7.51], [9.16, 2.02, 8.51], [6.64, 2.92, 10.61], [7.17, 7.7, 4.93], [1.92, 1.41, 4.54], [4.27, 0.62, 2.94], [0.66, 3.09, 9.64], [3.11, 9.3, 0.23], [0.03, 10.6, 2.52], [7.38, 1.29, 2.33], [8.23, 4.04, 2.86], [10.66, 8.67, 8.02], [2.11, 6.06, 8.75], [4.46, 3.57, 7.64], [2.17, 7.03, 6.14]], "Sn": [[3.2, 10.72, 4.44], [8.75, 5.25, 7.07], [6.18, 0.08, 6.58], [1.45, 10.06, 1.08], [10.04, 3.97, 1.78], [1.88, 1.54, 10.0], [9.2, 0.6, 2.23], [4.27, 4.87, 3.92]], "Zn": [[6.14, 6.69, 6.33], [6.03, 3.62, 6.39], [3.37, 5.38, 7.2], [8.42, 6.46, 0.71], [10.8, 5.98, 4.32], [4.34, 9.96, 1.66], [8.04, 0.46, 8.94], [9.05, 3.16, 4.43], [2.44, 7.86, 4.2], [6.64, 4.17, 1.37], [8.84, 1.39, 6.48], [6.04, 8.94, 3.97], [1.38, 3.3, 4.38], [6.26, 1.46, 0.84], [1.87, 6.09, 2.03]]}}, "density": {"method": "The volume that VASP's r²SCAN+rVV10 gave after the learned potential's quench.", "known_error": "It was 4% from the measured density (root mean square) in 45 oxide glasses and dense films.", "g_per_cm3": 6.55}, "thermal_conductivity": {"method": "Calculated by the harmonic theory of Allen and Feldman, in r²SCAN+rVV10 without spin, by our plane-wave PAW DFT code. That relaxed the cell's atoms again at its volume, to 0.003 eV/Å, and found its force constants by perturbation theory, at 500 eV and Γ. They were interpolated to 4×4×4 wavevectors, with the long-ranged forces of the Born charges. A mode's diffusivity sums its couplings to the others by the heat flux, and we gave that sum's delta function a Gaussian's standard deviation of 0.94 meV, which is four spacings of the lower half of the modes. The modes have Bose–Einstein statistics, and the structure is frozen at every temperature. Anharmonicity, the long free paths of sound waves, any electrons' heat and a film's interfaces are left out.", "known_error": "It usually reads low, and it failed its check on films. For about 55 bulk oxide glasses at room temperature, it gave a median 0.8 of the measured value, and 0.65 to 1.1 for eight in ten. About a quarter of those were measured as diffusivities, which we multiplied by our own heat capacities. For 19 oxide and nitride films the median was 0.8 too, but that range was 0.5 to 1.6, and it predicted the changes between one laboratory's films no better than assuming none. In–Zn and In–Ga–Zn oxides read 0.45 to 0.75, and no oxide of Hf or Zr could be checked. Other temperatures are nearly unchecked, and the cold values can be much lower still, as Si₃N₄'s was at 100 K.", "at_300_k_w_per_m_k": 0.816, "along_x_y_and_z_at_300_k_w_per_m_k": [0.83, 0.772, 0.848], "by_temperature_w_per_m_k": {"100 K": 0.475, "150 K": 0.614, "200 K": 0.709, "250 K": 0.773, "300 K": 0.816, "400 K": 0.869, "500 K": 0.897, "600 K": 0.913}}, "dielectric_response": {"method": "Perturbation theory in r²SCAN+rVV10 by our DFT code, on a shifted 2×2×2 mesh, with the ions' part from the harmonic modes at Γ. One soft mode can dominate that part in a cell.", "known_error": "These weren't themselves checked against measurements. In 356 oxide cells both constants were a median 2% above those of a method in VASP, whose static constant erred by about 25% against measured oxides. That one was 1.6 to 1.8 times too high for five of nine films with much La or Zr, and only 0.4 to 0.6 of the four highest measured constants, those of Nb₂O₅, SrTa₂O₆, LaLuO₃ and a bismuth borate.", "electronic_dielectric_constant": 4.43, "static_dielectric_constant": 16.3, "mean_born_charges_e": {"In": 3.27, "O": -2.12, "Sn": 3.91, "Zn": 2.18}}, "run_times": ["r²SCAN+rVV10 relaxation, perturbation theory with a field and Allen–Feldman sums in our DFT code (104 atoms): 758 s on 16 vCPUs (AMD EPYC)."]}